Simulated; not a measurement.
{"film": "amorphous In–Ga–Zn oxide (In:Ga:Zn = 1:1:2)", "defect": "an added H₂ molecule", "method": "Plane-wave PAW DFT in our DFT code, at the one k-point (¼, ¼, ¼) and at the film's own fixed lattice. r²SCAN found the structures, with the middle of a smooth cutoff at 330 eV in the searches and then at 540 eV. HSE06, DD-PBE0 and HISS are single points at those structures, at 510 eV. DD-PBE0 has 1/ε∞ = 0.28 of exact exchange, by the film's calculated ε∞, and HISS is a double range-separated hybrid. An even number of electrons was relaxed without spin, and then tested for a lower magnetic state in r²SCAN, but in the hybrids only at saddles with a narrow gap. \"HSE06, relaxed\" is no single point, but has each structure converged again in HSE06. At each charge DFT relaxed starting structures about the site, and for a full shell that stayed there a learned potential proposed more. The lowest form at the site was taken, which needn't be the lowest in the cell. Where hops were searched, it then settled, step by step, into any lower minimum that it reaches with its electrons kept, either over less than 0.2 eV or, if that minimum is no hop away, by a way no higher than its lowest hop. Values are for the settled form unless they say otherwise. Only intact H₂ was searched, and a split pair may lie lower. Its turning is treated as a harmonic vibration, which is crude in a wide void. A formation energy has the Fermi level at the conduction edge, counts O from ½O₂ and H from ½H₂ at rest, and has Kumagai and Oba's correction for a charge's images. A level (q/q′) is the Fermi level at which those charges tie. Levels are counted from the same method's conduction edge in the perfect cell, with its atoms at rest, so a negative one is in the gap and a positive one in the band. A hop moves an O or H by over 1.5 Å to another site, or changes what an H is bonded to. It keeps any trapped electrons at every minimum and saddle on its way, and in r²SCAN has a barrier back of at least 0.15 eV. Its barrier is r²SCAN's highest saddle over the start, with no zero-point energy or correction for images. Where it has several, those within 0.1 eV of that one were tested too, and some lower ones, as where its prefactor is large. Its rate adds the waiting time over any of them that lengthens the wait by a quarter or more in some method. An untested one may still be the slowest. A rate is along that one way, and counts no time in any minimum but the start. A hop's end may fall further. A single hop may be undone, so these aren't the activation energies of diffusion. Rates are from harmonic transition-state theory with quantum modes and no thermal expansion, times Skodje and Truhlar's tunnelling factor for a parabolic barrier. A prefactor is one saddle's rate divided by exp(−barrier/kT), so it includes the zero-point energy, which the barrier leaves out. Every method's rate has r²SCAN's prefactor, in which any other mode within 15 cm⁻¹ of zero counts as 15. A site that has no such form, as one that traps nothing, has no value. A hop is a site's lowest of its sort in r²SCAN, even where the defect would sooner ionise. A site has no value where none of that sort was converged, and may have none where its search suggests a lower one, so those that have one needn't be typical. Nor has it one in a method in which the hop is shallow, with a filled level at its start or a counted saddle over the conduction edge or within 0.3 eV of it. Two sites of a cell that give the same values, as where they lead to one form, count once. Each quantity is over the sites that have it in all the methods shown, and a method that lacks over a fifth of its sites isn't shown. Sites are grouped by the metals about the vacant site, the hydroxyl's O or the hydride, and for a level about the O that was taken out.", "film's_making": "The film is modelled by 8 cubic, periodic and stoichiometric cells of 162 atoms, with no surface and no hydrogen of their own. A learned potential cooled each from a melt, at 30 K/ps from 1,900 to 700 K, at no pressure. Most compositions were cooled more slowly, but those like this one then tend to crystallise. r²SCAN relaxed the cells to zero pressure, though a cube keeps a shear stress of about 1 GPa, and aged them: it put a vacancy (neutral, and +2) or a proton at each O, or a hydride beside each metal atom, relaxed, undid that and relaxed again, and kept any form that was over 0.04 eV lower with no O–O or metal–metal bond. A wider search can still find lower ones. A sputtered or ALD film isn't made so, and its structure may differ.", "known_errors": {"levels": "At 34 sites r²SCAN's search was repeated with twice the effort and another seed. Of their 60 forms, 49 kept their energy within 0.05 eV. Seven came out lower, by up to 0.4 eV (about 30% of r²SCAN's gap), and four higher, by up to 0.75. Forms in five compositions were relaxed again in cells eight times as large, in r²SCAN at the lower cutoff and with no new search. Some bare vacancies then gave their electrons to the band, and fell by 0.4 to 1.5 eV (30% of r²SCAN's gap or more), so the small cell can hold forms that a film wouldn't. They were all three neutral ones whose filled level lay within 0.3 eV of the conduction edge, three of 13 from there to 0.7, and seven of nine at +1 within 0.6, but none of 13 deeper forms. With electrons kept at the defect, 39 levels moved by 0.05 eV (root mean square; 4% of that gap), and 81 formation energies by 0.06, but 20 others, in which more than five atoms move over 0.5 Å, by 0.18 (15%). At the same structures, 16 r²SCAN levels differed in VASP by 0.04 eV, and 40 formation energies by 0.07 (root mean squares; 3 and 5% of the gap). From each method's conduction edge, 29 levels lay on average 0.57 eV higher in r²SCAN than in the RPA with G₀W₀'s edge, and 0.40 higher in HSE06 (19 and 14% of G₀W₀'s gap). DD-PBE0's and HISS's differed from the RPA's by 2 and 5% of it (root mean squares), though their gaps are 17% wider.", "hops": "At 34 sites r²SCAN's search was repeated with twice the effort and another seed. Of their 50 lowest barriers, 37 stayed within 0.05 eV. The rest moved by a median of 24%, and three several-fold, mostly as the defect began in another form. At the full cutoff and with opposite finite differences, 12 hops' r²SCAN prefactors moved by 0.08 of a decade (root mean square; 20%), but the harmonic approximation itself wasn't tested. Converged again in cells eight times as large, in r²SCAN at the lower cutoff, 61 barriers moved by 0.10 eV (root mean square; 12% of their mean), and most where the defect rearranges the film widely. Nine more had saddles whose filled level lay over r²SCAN's conduction edge or within 0.3 eV of it, and at least four of those ionised. Even with their electrons kept at the defect, the nine fell by 25% on average (17% in HSE06 at those structures), and two by over 75%. At the same structures, 31 r²SCAN barriers differed in VASP by 0.05 eV (root mean square; 6%). Against the RPA at the same structures, 36 barriers of defects with H were on average 12% lower in r²SCAN, and 7 to 8% in HSE06 and DD-PBE0, while HISS's scattered by 12%. For 24 of bare vacancies, the root mean square difference was 5% in HSE06 and DD-PBE0, 10% in r²SCAN and 14% in HISS."}, "lab_check": {"levels": "We found no measured energy of H₂ in such a film, so that is unchecked. In crystalline ZnO, r²SCAN's harmonic H–H stretch was 1.4% under the one that measured lines imply.", "hops": "We found no measured barrier or rate that is known to be this defect's, so these values are unchecked. Models of films' anneals and transistors' drift that were built on like calculations have missed their tests against measurements."}, "density_g/cm³": 5.67, "sites": "8 in 8 cells, each chosen beside its cell's widest void", "mean_gap_eV": {"r²SCAN": 1.36, "HSE06": 2.49, "DD-PBE0": 3.48, "HISS": 3.4, "HSE06, relaxed": 2.54}, "the formation energy at charge 0, where H₂ stays whole, in eV": {"sites": 7, "mean": {"r²SCAN": 0.11, "HSE06": 0.21, "DD-PBE0": 0.2, "HISS": 0.15, "HSE06, relaxed": 0.21}, "standard_deviation": {"r²SCAN": 0.15, "HSE06": 0.15, "DD-PBE0": 0.15, "HISS": 0.14, "HSE06, relaxed": 0.15}, "least": {"r²SCAN": -0.05, "HSE06": 0.03, "DD-PBE0": 0.02, "HISS": -0.03, "HSE06, relaxed": 0.03}, "most": {"r²SCAN": 0.33, "HSE06": 0.44, "DD-PBE0": 0.42, "HISS": 0.37, "HSE06, relaxed": 0.44}}, "the barrier of the lowest hop found at charge 0 (from H₂ to one H on metal and a hydroxyl), in eV": {"sites": 7, "mean": {"r²SCAN": 0.5, "HSE06": 0.51, "DD-PBE0": 0.52, "HISS": 0.57, "HSE06, relaxed": 0.51}, "standard_deviation": {"r²SCAN": 0.09, "HSE06": 0.08, "DD-PBE0": 0.07, "HISS": 0.07, "HSE06, relaxed": 0.08}, "least": {"r²SCAN": 0.4, "HSE06": 0.41, "DD-PBE0": 0.42, "HISS": 0.49, "HSE06, relaxed": 0.42}, "most": {"r²SCAN": 0.66, "HSE06": 0.62, "DD-PBE0": 0.61, "HISS": 0.68, "HSE06, relaxed": 0.64}}, "log10 of the rate per second of the lowest hop found at charge 0 (from H₂ to one H on metal and a hydroxyl), at 100 °C": {"sites": 7, "mean": {"r²SCAN": 5.7, "HSE06": 5.6, "DD-PBE0": 5.5, "HISS": 4.7, "HSE06, relaxed": 5.6}, "standard_deviation": {"r²SCAN": 2.1, "HSE06": 2.0, "DD-PBE0": 1.9, "HISS": 1.7, "HSE06, relaxed": 2.0}}, "log10 of the rate per second of the lowest hop found at charge 0 (from H₂ to one H on metal and a hydroxyl), at 250 °C": {"sites": 7, "mean": {"r²SCAN": 7.4, "HSE06": 7.4, "DD-PBE0": 7.3, "HISS": 6.7, "HSE06, relaxed": 7.3}, "standard_deviation": {"r²SCAN": 1.7, "HSE06": 1.6, "DD-PBE0": 1.5, "HISS": 1.4, "HSE06, relaxed": 1.6}}, "log10 of the rate per second of the lowest hop found at charge 0 (from H₂ to one H on metal and a hydroxyl), at 400 °C": {"sites": 7, "mean": {"r²SCAN": 8.4, "HSE06": 8.3, "DD-PBE0": 8.3, "HISS": 7.8, "HSE06, relaxed": 8.3}, "standard_deviation": {"r²SCAN": 1.5, "HSE06": 1.4, "DD-PBE0": 1.4, "HISS": 1.2, "HSE06, relaxed": 1.4}}, "the barrier of the lowest hop found at charge 0 (H₂ moves to another place), in eV": {"sites": 7, "mean": {"r²SCAN": 0.89, "HSE06": 0.9, "DD-PBE0": 0.9, "HISS": 0.93, "HSE06, relaxed": 0.9}, "standard_deviation": {"r²SCAN": 0.45, "HSE06": 0.43, "DD-PBE0": 0.44, "HISS": 0.46, "HSE06, relaxed": 0.43}, "least": {"r²SCAN": 0.33, "HSE06": 0.37, "DD-PBE0": 0.37, "HISS": 0.37, "HSE06, relaxed": 0.37}, "most": {"r²SCAN": 1.57, "HSE06": 1.52, "DD-PBE0": 1.52, "HISS": 1.57, "HSE06, relaxed": 1.53}}, "log10 of the rate per second of the lowest hop found at charge 0 (H₂ moves to another place), at 100 °C": {"sites": 7, "mean": {"r²SCAN": 0.1, "HSE06": 0.0, "DD-PBE0": -0.1, "HISS": -0.5, "HSE06, relaxed": -0.1}, "standard_deviation": {"r²SCAN": 6.5, "HSE06": 6.4, "DD-PBE0": 6.4, "HISS": 6.7, "HSE06, relaxed": 6.3}}, "log10 of the rate per second of the lowest hop found at charge 0 (H₂ moves to another place), at 250 °C": {"sites": 7, "mean": {"r²SCAN": 3.6, "HSE06": 3.5, "DD-PBE0": 3.5, "HISS": 3.2, "HSE06, relaxed": 3.5}, "standard_deviation": {"r²SCAN": 4.7, "HSE06": 4.6, "DD-PBE0": 4.7, "HISS": 4.9, "HSE06, relaxed": 4.6}}, "log10 of the rate per second of the lowest hop found at charge 0 (H₂ moves to another place), at 400 °C": {"sites": 7, "mean": {"r²SCAN": 5.5, "HSE06": 5.4, "DD-PBE0": 5.4, "HISS": 5.2, "HSE06, relaxed": 5.4}, "standard_deviation": {"r²SCAN": 3.7, "HSE06": 3.7, "DD-PBE0": 3.7, "HISS": 3.9, "HSE06, relaxed": 3.7}}}